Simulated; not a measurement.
{"series": "The ions of LuClₙ, in the gas", "what_changes": "the number of Cl ligands, n", "about": "These values are gathered from the members' own records, and the series may have further members that aren't given here. A pair of members is compared in the methods that have both. The methods disagree on it if two put it in opposite orders, each by more than any stated margin, and it's otherwise too close to tell if one is within that margin. Signs are counted likewise. A percentage is null where the mean size is within the margin. Agreement between methods doesn't show that they're right.", "quantities": [{"quantity": "the vertical ionisation energy, in eV", "methods_and_checks": ["Single points in PySCF, in a triple-zeta basis with diffuse functions (quadruple zeta for CCSD(T)), on ωB97X-D3(BJ) structures, with a shared spin–orbit shift and, unless the value is vertical, zero-point energy. A member may never have been made. The check that follows covers only the members that are marked as within it. On 24 measured vertical ionisation energies of transition metals' compounds (d⁰ and d¹⁰ halides and oxides, metallocenes and two carbonyls), ωB97M-V is off by a mean of 0.22 eV (2.3%), which passes the limit of 5% that was set beforehand, as do its trends."], "members": [{"member": "LuCl", "ωB97M-V": 7.28, "PBE0-D3(BJ)": 7.03, "r²SCAN-D4": 6.89, "B2GP-PLYP-D3(BJ)": 7.07, "CCSD(T)": 7.14}, {"member": "LuCl2", "ωB97M-V": 7.07, "PBE0-D3(BJ)": 7.16, "r²SCAN-D4": 7.15, "B2GP-PLYP-D3(BJ)": 7.12, "CCSD(T)": 7.02}, {"member": "LuCl3", "ωB97M-V": 11.57, "PBE0-D3(BJ)": 11.01, "r²SCAN-D4": 10.7, "B2GP-PLYP-D3(BJ)": 11.39, "CCSD(T)": 11.71}], "agreement": {"margin": 0.05, "all methods": {"on_each_member's_sign": {"agree": 3, "disagree": 0}, "on_each_pair's_order": {"agree": 2, "disagree": 1}}, "PBE0-D3(BJ) against ωB97M-V": {"on_each_member's_sign": {"agree": 3, "disagree": 0}, "on_each_pair's_order": {"agree": 2, "disagree": 1}, "mean_difference": -0.24, "mean_absolute_difference_as_percent_of_the_mean_size": 3.5, "mean_absolute_difference_in_changes_between_members_as_percent_of_their_mean_size": 14.4}, "r²SCAN-D4 against ωB97M-V": {"on_each_member's_sign": {"agree": 3, "disagree": 0}, "on_each_pair's_order": {"agree": 2, "disagree": 1}, "mean_difference": -0.393, "mean_absolute_difference_as_percent_of_the_mean_size": 5.2, "mean_absolute_difference_in_changes_between_members_as_percent_of_their_mean_size": 21.1}, "B2GP-PLYP-D3(BJ) against ωB97M-V": {"on_each_member's_sign": {"agree": 3, "disagree": 0}, "on_each_pair's_order": {"agree": 2, "disagree": 0, "too_close_to_tell": 1}, "mean_difference": -0.113, "mean_absolute_difference_as_percent_of_the_mean_size": 1.7, "mean_absolute_difference_in_changes_between_members_as_percent_of_their_mean_size": 5.8}, "CCSD(T) against ωB97M-V": {"on_each_member's_sign": {"agree": 3, "disagree": 0}, "on_each_pair's_order": {"agree": 3, "disagree": 0}, "mean_difference": -0.0167, "mean_absolute_difference_as_percent_of_the_mean_size": 1.3, "mean_absolute_difference_in_changes_between_members_as_percent_of_their_mean_size": 6.2}}}, {"quantity": "the adiabatic ionisation energy, in eV", "methods_and_checks": ["Single points in PySCF, in a triple-zeta basis with diffuse functions (quadruple zeta for CCSD(T)), on ωB97X-D3(BJ) structures, with a shared spin–orbit shift and, unless the value is vertical, zero-point energy. A member may never have been made. Each ion has the lowest form that any start reached. Other isomers weren't searched for, and may lie lower. The check that follows covers only the members that are marked as within it. On 23 measured adiabatic ionisation energies of transition metals' compounds (small oxides, carbonyls, Cp compounds and three monofluorides), ωB97M-V is off by a mean of 0.22 eV (2.9%), which passes the limit of 5% that was set beforehand, as do its trends."], "members": [{"member": "LuCl", "ωB97M-V": 7.23, "PBE0-D3(BJ)": 6.96, "r²SCAN-D4": 6.81, "B2GP-PLYP-D3(BJ)": 7.03, "CCSD(T)": 7.12}, {"member": "LuCl2", "ωB97M-V": 6.95, "PBE0-D3(BJ)": 7.0, "r²SCAN-D4": 6.96, "B2GP-PLYP-D3(BJ)": 7.01, "CCSD(T)": 6.96}, {"member": "LuCl3", "ωB97M-V": 10.77, "PBE0-D3(BJ)": 10.56, "r²SCAN-D4": 10.51, "B2GP-PLYP-D3(BJ)": 10.75, "CCSD(T)": 10.85}], "agreement": {"margin": 0.05, "all methods": {"on_each_member's_sign": {"agree": 3, "disagree": 0}, "on_each_pair's_order": {"agree": 2, "disagree": 1}}, "PBE0-D3(BJ) against ωB97M-V": {"on_each_member's_sign": {"agree": 3, "disagree": 0}, "on_each_pair's_order": {"agree": 2, "disagree": 0, "too_close_to_tell": 1}, "mean_difference": -0.143, "mean_absolute_difference_as_percent_of_the_mean_size": 2.1, "mean_absolute_difference_in_changes_between_members_as_percent_of_their_mean_size": 8.4}, "r²SCAN-D4 against ωB97M-V": {"on_each_member's_sign": {"agree": 3, "disagree": 0}, "on_each_pair's_order": {"agree": 2, "disagree": 1}, "mean_difference": -0.223, "mean_absolute_difference_as_percent_of_the_mean_size": 2.8, "mean_absolute_difference_in_changes_between_members_as_percent_of_their_mean_size": 11.3}, "B2GP-PLYP-D3(BJ) against ωB97M-V": {"on_each_member's_sign": {"agree": 3, "disagree": 0}, "on_each_pair's_order": {"agree": 2, "disagree": 0, "too_close_to_tell": 1}, "mean_difference": -0.0533, "mean_absolute_difference_as_percent_of_the_mean_size": 1.1, "mean_absolute_difference_in_changes_between_members_as_percent_of_their_mean_size": 6.8}, "CCSD(T) against ωB97M-V": {"on_each_member's_sign": {"agree": 3, "disagree": 0}, "on_each_pair's_order": {"agree": 3, "disagree": 0}, "mean_difference": -0.00667, "mean_absolute_difference_as_percent_of_the_mean_size": 0.8, "mean_absolute_difference_in_changes_between_members_as_percent_of_their_mean_size": 5.0}}}, {"quantity": "the adiabatic electron affinity, in eV", "methods_and_checks": ["Single points in PySCF, in a triple-zeta basis with diffuse functions (quadruple zeta for CCSD(T)), on ωB97X-D3(BJ) structures, with a shared spin–orbit shift and, unless the value is vertical, zero-point energy. A member may never have been made. Each ion has the lowest form that any start reached. Other isomers weren't searched for, and may lie lower. The check that follows covers only the members that are marked as within it. On 36 measured adiabatic electron affinities of transition metals' compounds (mostly oxides and carbonyls, with only two halides), ωB97M-V is off by a mean of 0.20 eV (9.8%), which passes the limit of 12% that was set beforehand, as do its trends."], "members": [{"member": "LuCl", "note": "The spin–orbit shift, which is only rough for a transition metal's ions, is 0.14 eV for this value. LuCl⁻ holds its electron so weakly that more diffuse functions might bind it markedly more.", "ωB97M-V": 0.18, "PBE0-D3(BJ)": 0.44, "r²SCAN-D4": 0.56, "B2GP-PLYP-D3(BJ)": 0.23, "CCSD(T)": 0.38}, {"member": "LuCl2", "ωB97M-V": 1.83, "PBE0-D3(BJ)": 1.62, "r²SCAN-D4": 1.46, "B2GP-PLYP-D3(BJ)": 1.72, "CCSD(T)": 1.82}, {"member": "LuCl3", "ωB97M-V": 1.46, "PBE0-D3(BJ)": 1.58, "r²SCAN-D4": 1.61, "B2GP-PLYP-D3(BJ)": 1.55, "CCSD(T)": 1.58}], "agreement": {"margin": 0.05, "all methods": {"on_each_member's_sign": {"agree": 3, "disagree": 0}, "on_each_pair's_order": {"agree": 2, "disagree": 1}}, "PBE0-D3(BJ) against ωB97M-V": {"on_each_member's_sign": {"agree": 3, "disagree": 0}, "on_each_pair's_order": {"agree": 2, "disagree": 0, "too_close_to_tell": 1}, "mean_difference": 0.0567, "mean_absolute_difference_as_percent_of_the_mean_size": 17.0, "mean_absolute_difference_in_changes_between_members_as_percent_of_their_mean_size": 28.5}, "r²SCAN-D4 against ωB97M-V": {"on_each_member's_sign": {"agree": 3, "disagree": 0}, "on_each_pair's_order": {"agree": 2, "disagree": 1}, "mean_difference": 0.0533, "mean_absolute_difference_as_percent_of_the_mean_size": 25.9, "mean_absolute_difference_in_changes_between_members_as_percent_of_their_mean_size": 45.5}, "B2GP-PLYP-D3(BJ) against ωB97M-V": {"on_each_member's_sign": {"agree": 3, "disagree": 0}, "on_each_pair's_order": {"agree": 3, "disagree": 0}, "mean_difference": 0.01, "mean_absolute_difference_as_percent_of_the_mean_size": 7.2, "mean_absolute_difference_in_changes_between_members_as_percent_of_their_mean_size": 12.1}, "CCSD(T) against ωB97M-V": {"on_each_member's_sign": {"agree": 3, "disagree": 0}, "on_each_pair's_order": {"agree": 3, "disagree": 0}, "mean_difference": 0.103, "mean_absolute_difference_as_percent_of_the_mean_size": 9.5, "mean_absolute_difference_in_changes_between_members_as_percent_of_their_mean_size": 12.7}}}, {"quantity": "the peak of the total cross section for ionisation by electrons, in Å²", "methods_and_checks": ["The binary-encounter-Bethe (BEB) model, on PySCF's Hartree–Fock orbitals with its threshold moved to DFT's ionisation energy, or on G₀W₀'s levels from ωB97X-D3(BJ). Both have core potentials beyond Ne. On 1 measured peak cross section of a transition metal's compound, BEB on Hartree–Fock's levels is off by 0.30 Å² (2.0%), but that is too few to judge."], "members": [{"member": "LuCl", "BEB on Hartree–Fock's levels": 8.21, "BEB on G₀W₀'s levels": 8.99}, {"member": "LuCl2", "BEB on Hartree–Fock's levels": 10.5, "BEB on G₀W₀'s levels": 11.6}, {"member": "LuCl3", "BEB on Hartree–Fock's levels": 12.7, "BEB on G₀W₀'s levels": 14.1}], "agreement": {"BEB on G₀W₀'s levels against BEB on Hartree–Fock's levels": {"on_each_member's_sign": {"agree": 3, "disagree": 0}, "on_each_pair's_order": {"agree": 3, "disagree": 0}, "mean_difference": 1.09, "mean_absolute_difference_as_percent_of_the_mean_size": 10.4, "mean_absolute_difference_in_changes_between_members_as_percent_of_their_mean_size": 13.8}}}, {"quantity": "the mean static electronic polarisability, in Å³", "methods_and_checks": ["ωB97M-V without its VV10 term, in PySCF, with all electrons in x2c-TZVPPall and diffuse functions. The polarisability is the electronic part alone, from the dipole in small static fields. The check that follows covers only the members that are marked as within it. On 16 measured polarisabilities (of hydrides, halides, three metallocenes and OsO4), ωB97M-V is off by a mean of 0.31 Å³ (3.6%), which passes the limit of 6% that was set beforehand, as do its trends."], "members": [{"member": "LuCl", "ωB97M-V": 15.6}, {"member": "LuCl2", "ωB97M-V": 14.2}, {"member": "LuCl3", "ωB97M-V": 11.4}]}]}